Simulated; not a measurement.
{"formula": "Fe2NiPdN", "space_group": "P4/mmm", "property": "surface energy and work function", "of": {"face": "(1 1 0)", "terminations": ["2 Fe, with NiPdN at 1.37 Å beneath it as cut", "NiPdN, with 2 Fe at 1.36 Å beneath it as cut"]}, "method": {"name": "r²SCAN on a slab", "program": "dft", "known_error": "In our r²SCAN tests on four faces of Fe and Ni, work functions were 0.25 to 1.0 eV too low, and Fe's mean surface energy matched measurement; other magnets' are untested."}, "notes": ["The slab was started in the crystal's magnetic order, and no other was tried at the face.", "The surface stress is rough: in our test on one face of a metal, it went from 0.8 to 1.9 N/m with the mesh and the thickness.", "The moments are sizes, for each element's outermost atoms, however deep those lie. Each is within a sphere whose radius is about 0.4 of its atom's shortest bond, so a change in that bond at the face changes the value by that alone.", "The slab's two sides differ, so its energy and stress are their means, and any pair of numbers is in the order of the terminations.", "The slab is bare and stoichiometric. A learned potential (PET-OMat) chose its cut and starting positions, from which r²SCAN relaxed it, with its middle held. A reconstruction may have been missed, and no other thickness was tried.", "The remaining notes are on the crystal's structure and ground state.", "r²SCAN can give a metal moments that are too large, or that the real one lacks, and can choose the wrong order."], "values": {"mean_surface_energy_J_per_m2": 2.09, "work_function_eV": [3.82, 4.84], "mean_tensile_surface_stress_averaged_over_directions_N_per_m": 0.5, "outer_atoms_move_out_from_slab_middle_A": [{"Fe": -0.2}, {"Ni": -0.04, "N": -0.03, "Pd": -0.14}], "moment_within_spheres_of_topmost_atoms_μB": [{"Fe": 2.89, "Ni": 0.52, "Pd": 0.47}, {"Fe": 2.79, "Ni": 0.06, "Pd": 0.37}], "their_moment_within_spheres_in_the_crystal_μB": [{"Fe": 2.8, "Ni": 0.36, "Pd": 0.38}, {"Fe": 2.8, "Ni": 0.36, "Pd": 0.38}]}, "structure": {"cell": {"a": 3.862, "c": 3.766}, "sites": [["Fe", "2e", 0, 0.5, 0.5], ["Ni", "1a", 0, 0, 0], ["Pd", "1c", 0.5, 0.5, 0], ["N", "1b", 0, 0, 0.5]], "relaxed_in": "r²SCAN", "starting_structure": "a calculated one from the Alexandria database", "slab": {"atoms": 20, "thickness_A": 10.9, "surface_cell": {"a": 3.77, "b": 5.46, "gamma": 90.0}}}, "ground_state": {"method": "r²SCAN", "program": "dft", "energy_above_hull_meV_per_atom": 0, "magnetic_order": "ferromagnetic"}, "notes_on_the_results": {"notes": ["The cut breaks 19.4 Fe–Ni (2.70 Å), 19.4 Fe–Pd (2.70 Å), 9.7 Fe–Fe (2.73 Å), 9.7 Fe–N (1.93 Å) and 9.7 Ni–Pd (2.73 Å) bonds per nm², for the two new faces together.", "Another cut of this face gives 2.13 J/m²."]}, "run_times": {"this_property": ["The learned potential PET-OMat, first guess at the structure, which DFT may not use (5 atoms): 8 s on 4 vCPUs (AMD EPYC).", "The learned potential PET-OMat, screening and relaxations of candidate slabs, 3 runs (at most 96 atoms): from 29 s (1 face) to 2.1 min (12 faces) on 16 vCPUs (AMD EPYC), summing to 3.4 min.", "r²SCAN relaxation in a fixed cell, 4 runs (spin-polarised, cell with vacuum, 5 steps): from 40 s (40 atoms, 35 k-points) to 1.8 min (20 atoms, 70 k-points) on 16 vCPUs, summing to 4.7 min.", "r²SCAN single point, 5 runs (spin-polarised): from 42 s (20 atoms, 150 k-points, cell with vacuum) to 6.0 min (40 atoms, 80 k-points, cell with vacuum) on 16 vCPUs, summing to 11 min.", "r²SCAN single point, 3 runs (5 atoms, spin-polarised): from 56 s (3,528 k-points) to 2.3 min (3,600 k-points) on 4 vCPUs (Intel Xeon), summing to 4.6 min.", "Together these used 5.4 vCPU-hours.", "These runs were for 4 cuts of its faces together."]}}